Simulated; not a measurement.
{"title": "Si₂H₆(g) → SiH₃* + SiH₃*, at the two atoms of one dimer (bare Si and bare Si) on otherwise H-covered Si(001)-2×1, with one Sb atom just under the site", "sort": "dissociative adsorption", "process": "epitaxy on Si from the vapour, or its doping, pretreatment or contamination", "equation": "Si₂H₆(g) → SiH₃* + SiH₃*", "surface": "H-covered Si(001)-2×1, with one Sb atom just under the site: rows of dimers, eight to a cell. Each dangling bond bears H, except at the reacting site. The site is the two atoms of one dimer (Si and Si), which are bare. What it costs to uncover a site isn't counted. In the equation, * marks a group on the surface.", "molecules": ["disilane"], "series": [{"series": "dissociative adsorption, as a guest atom changes (reaction: Si₂H₆(g) → SiH₃* + SiH₃*; crystal: Si; face: (001)-2×1; cover of the other sites: H; at the two atoms of one dimer (bare Si and bare Si))", "what_changes": "a guest atom", "here": "with one Sb atom just under the site"}, {"series": "dissociative adsorption, as the reaction changes (crystal: Si; face: (001)-2×1; cover of the other sites: H; a guest atom: with one Sb atom just under the site; at the two atoms of one dimer (bare Si and bare Si))", "what_changes": "the reaction", "here": "Si₂H₆(g) → SiH₃* + SiH₃*"}], "method": {"slab": "The slab has 7 atomic layers, and was built at the bulk's r²SCAN+rVV10 lattice constants. Its lowest two layers are held, as is the underside's ending of H. The top's reconstruction and cover were chosen, and weren't tested against others. For this record DFT relaxed all but the 64 held atoms of the slab's 158 (Si₁₁₁SbH₄₆), in a periodic cell of 15.37 by 15.37 Å at 90° (2.36 nm²) that is 27.5 Å high.", "dft": "Plane-wave PAW DFT in our DFT code, with a cutoff of 510 eV (around which the plane waves fade out), the single k-point (0.25, 0.25), Gaussian smearing of 0.02 eV and a dipole correction. Each gas is one molecule in a box, at the same cutoff. Structures were converged on r²SCAN+rVV10's own forces, to 0.03 eV/Å unless a doubt says otherwise, by our optimiser, in which a learned potential only chooses the next point. Each energy is then a single point with a search for lower electronic states, magnetic ones included. The values in HSE06-D3(BJ), rev-vdW-DF2 and RPBE are such single points on r²SCAN+rVV10's structures, and not those methods' own minima or saddles. RPBE has no dispersion term, so can put a state that dispersion binds, as it does a large adsorbed molecule, far too high.", "search": "Paths were searched with the potential PET-MAD (PET-MAD-S 1.6, learned from r²SCAN without spin), with D3(BJ) added. From 2 choices of reacting atoms it relaxed 125 poses with the bonds half made, tried to climb from 24 of them to saddles, and drove the bonds from 10 other starts, and found 15 paths, repeats included. 3 of the lowest paths were then tried in DFT. The record gives one that runs downhill from the gas if there is one, and otherwise the lowest, preferring those without side reactions. Each saddle has a negative curvature in DFT, and was followed down on both sides. A lower path, or another reaction altogether, may exist. Any barrier between the gas and the path's start wasn't searched for in DFT.", "zero_point_terms": "They are harmonic, from the vibrations of 14 atoms at and around the reacting bonds, with all the others held. Each is for r²SCAN+rVV10's own states, and needn't suit a method whose value is between others.", "warnings": "The optimiser's points go through the program's interface for dynamics, which can warn of a trajectory's energy whenever the search jumps to an unrelated structure. A real change of electronic state at a given structure shows against its single point, and is then listed as a doubt."}, "known_errors": ["This sort of step missed our check against measurements. Against 3 measured activation energies of hydrides' and HCl's sticking on Si(001) and Ge(001), with zero-point terms added and the lowest of our mechanisms for each, r²SCAN+rVV10 was off by 0.33 eV on average (98% of their mean size), and too low in each. On the same structures the error was 0.26 eV (77%) in HSE06-D3(BJ), 0.21 eV (62%) in rev-vdW-DF2, 0.19 eV (57%) in RPBE. An apparent activation energy of sticking is only a rough measure of the saddle's energy from the gas.", "In 94 random steps of this kind, a second search with two to four times the tries found a path more than 0.1 eV lower, or one with no barrier, in 6, where barriers averaged 1.0 eV. Six slower ones hadn't ended, and neither search can find a mechanism that wasn't among its routes.", "On our structures, mostly of non-metals, VASP's single points repeated 133 of r²SCAN+rVV10's barriers to 0.008 eV on average (1% of their mean size), and 159 reaction energies to 0.012 eV (1%). A finer k-mesh moved such values by under 0.01 eV on average (under 1%), and by 0.17 eV at most.", "Energies are electronic ones, extrapolated to no smearing, with no zero-point, thermal or entropy terms and no spin–orbit coupling. They hold for this slab and coverage, and the slab's size wasn't varied for this case."], "doubts": ["Some of these results are doubtful; see the notes after them."], "reacting_bonds": {"site_and_mechanism": "SiH₃ goes to a surface Si atom and SiH₃ to the other", "bonds_to_form": ["Si159–Si12", "Si160–Si11"], "bonds_to_break": ["Si159–Si160"]}, "outcome": "One saddle was found on the path.", "values": [{"quantity": "barrier"}, {"quantity": "saddle's energy from the gas"}, {"quantity": "reverse barrier"}, {"quantity": "largest rise"}, {"quantity": "adsorption energy", "definition": "The energy of the adsorbed complex less that of the reactants apart. It's negative where the gas binds, before it reacts. Only places near the reacting sites were searched.", "eV": {"r²SCAN+rVV10": -0.41, "HSE06-D3(BJ)": -0.65, "rev-vdW-DF2": -0.43, "RPBE": 0.37}, "agreement": "The slab's 3 methods with dispersion agree on the sign, and span 0.24 eV, or 59% of r²SCAN+rVV10's value. RPBE, without dispersion, has the opposite sign to r²SCAN+rVV10.", "zero_point_term_to_add_eV": {"r²SCAN+rVV10": 0.03}}, {"quantity": "reaction energy", "definition": "The energy of the path's end less that of the reactants apart. It's negative where the step releases energy. The product is the minimum in which this path ends, and may not be the lowest.", "eV": {"r²SCAN+rVV10": -1.72, "HSE06-D3(BJ)": -1.81, "rev-vdW-DF2": -1.65, "RPBE": -1.02}, "agreement": "The slab's 3 methods with dispersion agree on the sign, and span 0.16 eV, or 9% of r²SCAN+rVV10's value. RPBE, without dispersion, has the same sign as r²SCAN+rVV10.", "zero_point_term_to_add_eV": {"r²SCAN+rVV10": 0.04}}], "states": {"about": "All of these are r²SCAN+rVV10's, unless a key names another method. An atom's number is its place in the cell, and a bonded neighbour is any atom within about 1.3 times the sum of the covalent radii, which at a saddle can be a mere contact. Energies count from the surface before the step, with any arriving gas far away. An imaginary wavenumber is from DFT's curvature along a direction that the optimiser's model gave, so its size is a lower limit. Stiff vibrations are the harmonic ones above 1300 cm⁻¹, of the atoms around the reacting bonds alone. Bader's charges are left out where their basins were doubtful, and on a slab with covalent bonds between like atoms, where their signs can mislead. Löwdin's are on another scale, and are too positive by the electrons that their orbitals miss, as their mean shows. Atoms' moments are Hirshfeld's. A slab's gap and edges are those of the whole thin slab at its k-points, surface states and underside included, so they aren't the material's own. Those points omit Γ, so they can overstate even the slab's gap, and serve only to compare states. Where a molecule has no bound empty level, its LUMO is a state of its box. The dipole is the whole cell's, and is positive where its positive end is on top.", "in_order": [{"state": "the surface before the step", "is": "a minimum", "bonded_neighbours_Å": {"Si11": "Si27 2.41, Si12 2.44, Sb23 2.62", "Si12": "Si28 2.34, Si24 2.36, Si11 2.44"}, "loewdin_charges_e": {"Si11": -0.17, "Si12": 0.02, "mean of all atoms": 0.04}, "moments_muB": {"cell": 1.0, "Si12": 0.58}, "gap_eV": {"r²SCAN+rVV10": 1.12, "HSE06-D3(BJ)": 1.43}, "band_edges_from_the_vacuum_eV": {"r²SCAN+rVV10": {"highest_filled": -4.86, "lowest_empty": -3.74}, "HSE06-D3(BJ)": {"highest_filled": -5.0, "lowest_empty": -3.58}}, "dipole_e_Å": 0.05}, {"state": "the arriving gas", "is": "a molecule of Si₂H₆", "lengths_Å": {"Si159–Si160": 2.34}, "stiff_vibrations_per_cm": [2209, 2214, 2215, 2216, 2224, 2225], "bonded_neighbours_Å": {"Si159": "H164 1.48, H165 1.48, H166 1.48, Si160 2.34", "Si160": "H163 1.48, H162 1.48, H161 1.48, Si159 2.34"}, "loewdin_charges_e": {"Si159": 0.4, "Si160": 0.4, "mean of all atoms": 0.05}, "homo_lumo_gap_eV": {"r²SCAN+rVV10": 7.19, "HSE06-D3(BJ)": 7.45}}, {"state": "the adsorbed complex", "is": "a minimum off the path, the lowest that was found with the gas whole, which may lie at another site", "energy_eV": -0.41, "lengths_Å": {"Si159–Si160": 2.35, "Si159–Si12": 3.62, "Si160–Si12": 3.65}, "stiff_vibrations_per_cm": [2180, 2188, 2192, 2196, 2209, 2217], "bonded_neighbours_Å": {"Si12": "Si28 2.34, Si24 2.36, Si11 2.43", "Si159": "H166 1.48, H165 1.49, H164 1.49, Si160 2.35", "Si160": "H162 1.49, H161 1.49, H163 1.49, Si159 2.35"}, "loewdin_charges_e": {"Si12": 0.02, "Si159": 0.37, "Si160": 0.36, "mean of all atoms": 0.04}, "moments_muB": {"cell": 1.0, "Si12": 0.51}, "gap_eV": {"r²SCAN+rVV10": 1.08, "HSE06-D3(BJ)": 1.39}, "dipole_e_Å": 0.04}, {"state": "the path's start", "is": "a minimum", "energy_eV": -0.28, "lengths_Å": {"Si159–Si12": 3.71, "Si160–Si11": 3.79, "Si159–Si160": 2.34}}, {"state": "the saddle", "is": "a saddle", "energy_eV": 0.99, "lengths_Å": {"Si159–Si12": 2.83, "Si160–Si11": 2.62, "Si159–Si160": 2.48}, "angles_deg": {"Si160–Si159–Si12": 95, "Si159–Si160–Si11": 76}, "imaginary_wavenumber_per_cm": 225, "stiff_vibrations_per_cm": [1603, 2018, 2077, 2092, 2153, 2164], "bonded_neighbours_Å": {"Si11": "Si12 2.35, Si27 2.36, Si160 2.62, Sb23 2.69", "Si12": "H164 1.67, Si28 2.32, Si24 2.35, Si11 2.35, Si159 2.83", "Si159": "H166 1.49, H165 1.51, H164 1.63, Si160 2.48, Si12 2.83", "Si160": "H163 1.49, H161 1.50, H162 1.51, Si159 2.48, Si11 2.62"}, "loewdin_charges_e": {"Si11": -0.13, "Si12": 0.22, "Si159": 0.41, "Si160": 0.38, "mean of all atoms": 0.04}, "moments_muB": {"cell": 1.0, "Si11": 0.14}, "gap_eV": {"r²SCAN+rVV10": 0.26, "HSE06-D3(BJ)": 0.42}, "dipole_e_Å": 0.12, "other_bonds_since_the_reactants": "Si12–H164 formed"}, {"state": "the path's end", "is": "a minimum", "energy_eV": -1.72, "lengths_Å": {"Si159–Si12": 2.34, "Si160–Si11": 2.33, "Si159–Si160": 4.16}, "stiff_vibrations_per_cm": [2196, 2198, 2207, 2209, 2211, 2216], "bonded_neighbours_Å": {"Si11": "Si160 2.33, Si27 2.34, Si12 2.36, Sb23 2.63", "Si12": "Si159 2.34, Si28 2.34, Si11 2.36, Si24 2.37", "Si159": "H164 1.49, H165 1.49, H166 1.49, Si12 2.34", "Si160": "H161 1.49, H163 1.49, H162 1.49, Si11 2.33"}, "loewdin_charges_e": {"Si11": -0.01, "Si12": 0.01, "Si159": 0.4, "Si160": 0.41, "mean of all atoms": 0.04}, "moments_muB": {"cell": 1.0, "Si11": 0.12, "Si38": 0.12, "Sb23": 0.11}, "gap_eV": {"r²SCAN+rVV10": 0.28, "HSE06-D3(BJ)": 0.44}, "dipole_e_Å": 0.24}]}, "structures": {"about": "Positions in Å of the reacting groups and the atoms that hold them, with the vacuum along +z. The slab is periodic in its plane, so two bonded atoms may be printed a cell apart. The minima and saddles are r²SCAN+rVV10's.", "the path's start": "Si11 8.34 7.89 15.50; Si12 10.71 7.73 14.95; Sb23 7.77 5.89 13.92; Si24 11.43 5.79 13.82; Si27 7.84 9.55 13.83; Si28 11.44 9.62 13.78; Si159 10.71 6.51 18.45; Si160 9.98 8.70 18.82; H161 10.79 9.27 19.93; H162 10.14 9.57 17.63; H163 8.55 8.70 19.24; H164 12.11 6.49 17.94; H165 10.68 5.77 19.74; H166 9.85 5.77 17.49", "the saddle": "Si11 8.52 7.99 15.42; Si12 10.78 7.76 14.81; Sb23 7.68 5.84 14.05; Si24 11.46 5.74 13.83; Si27 7.84 9.62 13.85; Si28 11.48 9.69 13.73; Si159 10.71 7.46 17.63; Si160 8.59 8.71 17.94; H161 9.21 9.71 18.87; H162 7.38 9.51 17.54; H163 8.05 7.58 18.75; H164 11.51 7.96 16.29; H165 11.98 7.34 18.43; H166 10.37 6.07 17.22", "the path's end": "Si11 8.61 7.96 15.20; Si12 10.96 7.74 15.04; Sb23 7.66 5.79 14.07; Si24 11.44 5.77 13.82; Si27 7.85 9.65 13.78; Si28 11.47 9.63 13.76; Si159 11.87 7.64 17.19; Si160 7.73 8.00 17.37; H161 8.47 8.96 18.23; H162 6.30 8.41 17.30; H163 7.81 6.65 17.98; H164 11.98 9.00 17.79; H165 13.21 7.01 17.14; H166 11.00 6.81 18.06"}, "notes_on_the_results": {"doubts": ["Another proposed path, which might be lower, came to nothing in DFT. It reacted in another way first."]}, "run_times": ["relaxations with the learned potential PET-MAD and D3(BJ) (158 atoms): 122 s on 8 vCPUs (Intel Xeon).", "search for the step's paths with the learned potential PET-MAD and D3(BJ) (166 atoms): 5,448 s on 16 vCPUs (AMD EPYC).", "r²SCAN+rVV10 relaxation in our DFT code, with the learned potential PET-MAD choosing the steps, 5 runs (158 to 166 atoms): 490 to 856 s each on 16 vCPUs (AMD EPYC).", "r²SCAN+rVV10 single point in our DFT code, with a search for lower electronic states, 8 runs (158 to 166 atoms): 138 to 477 s each on 16 vCPUs (AMD EPYC).", "r²SCAN+rVV10 relaxation of a molecule in our DFT code, with the learned potential PET-MAD choosing the steps (8 atoms): 16 s on 8 vCPUs (AMD EPYC).", "r²SCAN+rVV10 single point of a molecule in our DFT code, with a search for lower electronic states (8 atoms): 25 s on 8 vCPUs (AMD EPYC).", "r²SCAN+rVV10 search for saddles and their ends in our DFT code, with the learned potential PET-MAD choosing the steps (166 atoms): 18,448 s on 16 vCPUs (AMD EPYC).", "rev-vdW-DF2 single point of a molecule in our DFT code, with a search for lower electronic states (8 atoms): 11 s on 8 vCPUs (AMD EPYC).", "RPBE single point of a molecule in our DFT code, with a search for lower electronic states (8 atoms): 6 s on 8 vCPUs (AMD EPYC).", "HSE06-D3(BJ) single point of a molecule in our DFT code, with a search for lower electronic states (8 atoms): 13 s on 8 vCPUs (AMD EPYC).", "rev-vdW-DF2 single point in our DFT code, with a search for lower electronic states (158 atoms): 156 s on 16 vCPUs (AMD EPYC).", "RPBE single point in our DFT code, with a search for lower electronic states (158 atoms): 115 s on 16 vCPUs (AMD EPYC).", "HSE06-D3(BJ) single point in our DFT code, with a search for lower electronic states (158 atoms): 27 s on one H200.", "rev-vdW-DF2 single points on 3 structures in our DFT code, with a search for lower electronic states (166 atoms): 727 s on 16 vCPUs (AMD EPYC).", "RPBE single points on 3 structures in our DFT code, with a search for lower electronic states (166 atoms): 651 s on 16 vCPUs (AMD EPYC).", "HSE06-D3(BJ) single points on 3 structures in our DFT code, with a search for lower electronic states (166 atoms): 69 s on one H200.", "r²SCAN+rVV10 force constants by finite differences in our DFT code, 4 runs (158 to 166 atoms): 2,072 to 3,286 s each on 16 vCPUs (AMD EPYC, Intel Xeon).", "r²SCAN+rVV10 force constants by finite differences in our DFT code (8 atoms): 80 s on 8 vCPUs (AMD EPYC)."]}